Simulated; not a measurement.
{"material": "amorphous SiO₂/largely crystalline HfO₂ with an oxide layer of 50% In and 50% Nd", "family": "dipole layers between amorphous silica and largely crystalline hafnia", "design": {"dopant": "Nd", "codopant": "In", "share": 50}, "added_cations_1e14_per_cm2": {"In": 3.63, "Nd": 3.63}, "method": "Learned potentials made this structure. NEP89 quenched the two films, and PET-MAD relaxed them, and then, with every mass set to 25 u, melted the middle of the stack at 5000 K, held it at 3200 K for 4.5 ps, cooled it to 1400 K in 9 ps and then to 100 K, and relaxed it. r²SCAN in our DFT code at 500 eV (PAW, Γ point, dipole correction) then relaxed it for up to 12 steps, towards 0.12 eV/Å. Atoms tagged 0 stayed where the potentials put them, and those tagged 2 moved as one body. The undoped stacks' and crystalline oxides' values were calculated beforehand in our DFT code, with the same PAW files. A threshold shift is the vacuum step of a blank, which is the same stack with a layer of HfO₂, less this stack's. The learned potential is poor for open 4f shells, so it melted La in place of Nd, and only the DFT relaxation tells the two apart. There Nd is trivalent, with its 4f electrons held in the core, so their levels are left out of the gap.", "check_against_measurements": "This method missed its check: for six elements, differences between mean shifts were 0.32 V off, where 0.25 was allowed and predicting no change gives 0.44. That supports a large change's direction, and not its size. The other quantities are unchecked. No measured shift was compared for In. No measured shift was compared for Nd.", "limits": "There is no silicon channel, gate metal or fixed charge, and the layer was put at the interface by hand. The potentials have no explicit long-range electrostatics. PET-MAD's energies favour large dipoles more than r²SCAN's do, so it probably exaggerates differences between layers. The slab's free faces can set its gap. The melt's height is fixed by an assumed volume for each oxide, which the added thickness mostly repeats.", "note": "This is one small glass. Its step scatters from glass to glass by 0.6 to 1.2 V, depending on the layer, so only the mean of many is a prediction. A state's shares are as our DFT code divides it among the atoms, and another division would give other shares.", "caution": "Some of these results are doubtful; see the notes after them.", "zero_of_the_shifts": "The blank only adds HfO₂ to HfO₂, which should shift nothing, yet its vacuum step lies 0.26 ± 0.05 V from that of the stack with no layer, for an unknown cause. So the zero of these shifts is unsure by about that much, and those from the blank were mostly more negative than the measured ones.", "threshold_shift_of_all_cells_V": {"mean": -0.443, "standard_error": 0.072, "cells": 127, "mean_from_the_stack_with_no_layer": -0.181}, "r2SCAN": {"vacuum_step_hafnia_less_silica_eV": -0.854, "slab_gap_eV": 3.784, "highest_filled_state_shares": {"O": 0.95, "Si": 0.0, "Hf": 0.02, "In": 0.02, "Nd": 0.01}, "lowest_empty_state_shares": {"O": 0.59, "Si": 0.06, "Hf": 0.03, "In": 0.27, "Nd": 0.05}, "threshold_shift_V": -0.412, "largest_force_left_eV_per_angstrom": 0.395, "dopants": {"In": {"effective_coordination_number": 4.78, "oxygen_bond_angstrom": 2.13, "share_of_its_oxygens_on_Si": 0.5, "share_of_its_oxygens_on_Hf": 0.5}, "Nd": {"effective_coordination_number": 5.13, "oxygen_bond_angstrom": 2.367, "share_of_its_oxygens_on_Si": 0.6, "share_of_its_oxygens_on_Hf": 0.4}}, "Si_O_Si_bridges": 41, "oxygens_on_one_Si": 14, "O_O_bonds": 0}, "structure_from_the_learned_potentials": {"cell_angstrom": [10.5, 10.5, 29.0], "elements": "O O Si O O O O O O Si Si O Si Si Si O O O Si O O O Si O O O Si Si O O Si O O O Si O Si O O Si O O O O O Si O Si O Si Si O O Si Si Si O O O O O Si O O O O Si Si O O O O Hf O O Hf Hf O O Hf O O O Hf O O O O O O O O O Hf O O O Hf Hf O O Hf O Hf O O Hf O Hf O Hf O O O Hf O Hf Hf O O O O O Hf Hf O Hf Hf Hf Hf O O O O O O Hf O O O O Hf O O O In O In Nd O Nd O O Nd In O O Nd O O In O O O", "tags": "01111011100000101111101111100001011011100010001001100011011011101101010121122121111122211211222211222111122221212111122222112112111111221122222211111111111111111111", "positions_angstrom": [[4.499, 5.243, 7.972], [1.7, 2.214, 9.712], [6.46, 2.623, 10.574], [3.878, 0.303, 14.131], [5.05, 6.293, 10.314], [5.368, 9.921, 7.802], [4.249, 7.643, 17.647], [9.604, 8.939, 11.686], [8.224, 6.666, 10.866], [0.792, 3.009, 8.622], [7.914, 2.068, 6.348], [8.447, 5.785, 8.481], [2.76, 0.124, 5.608], [0.438, 2.083, 5.838], [8.307, 7.186, 9.306], [2.792, 8.955, 5.194], [9.271, 4.421, 11.955], [9.659, 8.095, 9.168], [8.47, 5.855, 12.215], [9.35, 4.923, 15.689], [1.403, 8.434, 10.459], [0.823, 3.657, 5.453], [4.778, 4.91, 9.547], [5.967, 1.226, 9.829], [4.393, 4.821, 12.877], [7.007, 8.098, 9.209], [0.962, 1.161, 10.71], [3.788, 9.513, 7.995], [1.086, 4.467, 7.904], [6.609, 2.054, 5.343], [2.963, 7.455, 6.025], [3.6, 4.156, 10.398], [4.731, 3.863, 5.718], [8.044, 2.382, 10.716], [2.669, 9.312, 10.954], [4.02, 1.155, 5.189], [3.195, 4.043, 11.988], [6.057, 2.969, 12.114], [6.963, 5.488, 12.676], [8.201, 5.135, 7.024], [9.337, 1.757, 5.595], [6.716, 5.608, 6.455], [2.068, 0.26, 11.465], [8.079, 3.522, 7.052], [2.84, 0.066, 7.227], [6.01, 0.874, 8.218], [6.075, 3.891, 9.642], [5.057, 2.26, 5.876], [9.622, 5.495, 6.254], [9.427, 3.124, 10.932], [3.087, 1.719, 13.921], [3.342, 8.028, 7.502], [1.396, 0.926, 5.148], [5.08, 5.308, 6.443], [4.814, 7.866, 16.086], [9.579, 8.52, 13.278], [7.493, 1.018, 7.539], [9.257, 6.835, 13.243], [1.481, 1.576, 14.212], [1.676, 6.366, 6.042], [0.025, 0.096, 9.897], [5.941, 4.264, 13.13], [9.966, 3.432, 9.464], [4.261, 6.503, 5.644], [3.676, 9.488, 9.656], [7.49, 7.615, 18.335], [0.707, 5.04, 6.391], [10.39, 9.003, 10.284], [0.707, 1.94, 7.42], [3.327, 2.474, 12.504], [5.08, 1.998, 7.488], [0.519, 8.781, 13.958], [9.171, 4.63, 22.314], [5.765, 2.012, 19.563], [3.625, 2.092, 17.814], [3.92, 2.043, 23.419], [7.42, 2.044, 23.421], [7.415, 4.896, 17.918], [5.669, 5.992, 23.794], [2.299, 8.931, 18.248], [1.642, 5.076, 15.332], [5.67, 10.058, 20.247], [1.6, 7.708, 16.859], [9.129, 8.985, 18.014], [0.416, 8.766, 22.038], [9.172, 3.188, 23.843], [3.919, 8.765, 22.034], [3.514, 8.694, 12.158], [9.089, 2.028, 19.304], [3.923, 6.044, 21.835], [9.147, 5.191, 20.187], [9.34, 2.026, 15.096], [7.414, 8.764, 22.036], [9.164, 9.878, 22.321], [7.417, 6.046, 21.835], [9.165, 0.744, 23.793], [2.216, 4.79, 20.154], [0.5, 6.103, 19.784], [5.667, 9.882, 22.324], [7.424, 3.515, 22.027], [2.168, 3.185, 23.837], [0.376, 0.913, 19.681], [2.093, 2.159, 19.894], [4.415, 0.816, 16.324], [0.605, 4.999, 18.047], [0.42, 6.046, 21.834], [5.672, 4.632, 22.312], [5.668, 0.747, 23.8], [0.416, 7.289, 23.424], [2.208, 10.124, 20.134], [3.918, 7.29, 23.424], [6.124, 4.06, 14.681], [9.164, 8.434, 23.848], [5.632, 4.844, 20.193], [0.444, 6.221, 16.442], [5.551, 7.311, 19.863], [7.248, 5.935, 19.654], [0.418, 2.042, 23.417], [2.167, 5.99, 23.79], [3.922, 3.514, 22.025], [2.168, 0.743, 23.79], [0.416, 0.795, 21.834], [0.558, 10.067, 18.194], [7.414, 0.976, 19.795], [7.414, 7.289, 23.425], [0.673, 2.296, 17.536], [2.156, 3.474, 18.384], [2.167, 9.877, 22.318], [5.799, 8.864, 18.608], [3.943, 6.046, 19.591], [9.327, 7.554, 16.428], [9.221, 10.091, 20.168], [9.324, 10.287, 16.461], [3.727, 7.574, 14.939], [3.925, 0.795, 21.836], [2.167, 8.433, 23.846], [3.971, 1.1, 19.701], [6.319, 1.339, 16.013], [7.415, 0.795, 21.837], [0.42, 3.515, 22.023], [5.665, 8.436, 23.852], [2.171, 4.629, 22.312], [9.168, 5.992, 23.792], [5.67, 3.19, 23.838], [3.689, 2.526, 15.209], [7.888, 0.386, 15.121], [3.595, 4.886, 17.929], [7.76, 6.232, 16.338], [5.785, 8.083, 11.09], [2.343, 7.334, 19.565], [4.048, 4.894, 15.563], [5.863, 6.654, 15.803], [2.462, 10.171, 16.21], [0.282, 3.704, 14.0], [2.555, 9.1, 14.231], [10.206, 7.64, 19.012], [8.267, 9.284, 13.846], [8.739, 3.09, 17.159], [5.498, 9.32, 16.239], [10.484, 2.099, 11.668], [0.616, 0.749, 16.047], [7.367, 10.182, 18.256], [1.755, 4.549, 12.379], [4.102, 10.158, 18.243]]}, "structure_after_r2SCAN": {"cell_angstrom": [10.5, 10.5, 29.0], "elements": "O O Si O O O O O O Si Si O Si Si Si O O O Si O O O Si O O O Si Si O O Si O O O Si O Si O O Si O O O O O Si O Si O Si Si O O Si Si Si O O O O O Si O O O O Si Si O O O O Hf O O Hf Hf O O Hf O O O Hf O O O O O O O O O Hf O O O Hf Hf O O Hf O Hf O O Hf O Hf O Hf O O O Hf O Hf Hf O O O O O Hf Hf O Hf Hf Hf Hf O O O O O O Hf O O O O Hf O O O In O In Nd O Nd O O Nd In O O Nd O O In O O O", "tags": "01111011100000101111101111100001011011100010001001100011011011101101010121122121111122211211222211222111122221212111122222112112111111221122222211111111111111111111", "positions_angstrom": [[4.499, 5.243, 7.972], [1.685, 2.133, 9.681], [6.533, 2.576, 10.491], [4.044, -0.057, 14.0], [4.96, 6.129, 10.404], [5.368, 9.921, 7.802], [4.407, 7.035, 17.072], [9.729, 8.752, 11.642], [8.501, 6.382, 10.859], [0.792, 3.009, 8.622], [7.914, 2.068, 6.348], [8.447, 5.785, 8.481], [2.76, 0.124, 5.608], [0.438, 2.083, 5.838], [8.287, 7.109, 9.413], [2.792, 8.955, 5.194], [9.289, 4.146, 12.088], [9.567, 8.075, 9.104], [8.62, 5.652, 12.242], [9.584, 4.186, 15.469], [1.431, 8.316, 10.283], [0.823, 3.657, 5.453], [4.798, 4.806, 9.534], [5.945, 1.215, 9.809], [4.479, 4.548, 12.918], [6.954, 7.961, 9.625], [0.984, 1.02, 10.634], [3.788, 9.513, 7.995], [1.086, 4.467, 7.904], [6.609, 2.054, 5.343], [2.963, 7.455, 6.025], [3.714, 3.902, 10.38], [4.731, 3.863, 5.718], [8.108, 2.257, 10.556], [2.676, 9.191, 10.837], [4.02, 1.155, 5.189], [3.305, 3.744, 11.968], [6.223, 2.881, 12.052], [7.033, 5.428, 12.651], [8.201, 5.135, 7.024], [9.337, 1.757, 5.595], [6.716, 5.608, 6.455], [2.047, 0.099, 11.42], [8.079, 3.522, 7.052], [2.84, 0.066, 7.227], [6.01, 0.874, 8.218], [6.168, 3.873, 9.587], [5.057, 2.26, 5.876], [9.622, 5.495, 6.254], [9.462, 2.981, 10.93], [3.281, 1.381, 13.863], [3.342, 8.028, 7.502], [1.396, 0.926, 5.148], [5.08, 5.308, 6.443], [5.067, 7.422, 15.599], [9.655, 8.312, 13.216], [7.493, 1.018, 7.539], [9.451, 6.619, 13.229], [1.687, 1.19, 14.156], [1.676, 6.366, 6.042], [0.03, -0.014, 9.811], [6.067, 4.118, 13.094], [10.034, 3.477, 9.529], [4.261, 6.503, 5.644], [3.651, 9.55, 9.606], [7.754, 6.847, 18.453], [0.707, 5.04, 6.391], [10.412, 8.894, 10.198], [0.707, 1.94, 7.42], [3.525, 2.183, 12.469], [5.08, 1.998, 7.488], [0.557, 8.778, 13.92], [9.365, 3.645, 22.087], [5.966, 1.066, 19.495], [3.874, 1.3, 17.726], [4.114, 1.058, 23.193], [7.614, 1.059, 23.195], [7.636, 4.142, 17.639], [5.863, 5.008, 23.568], [2.543, 8.062, 17.885], [1.765, 4.397, 15.294], [5.879, 9.057, 20.017], [1.798, 6.996, 16.355], [9.298, 8.089, 17.777], [0.61, 7.782, 21.811], [9.366, 2.203, 23.617], [4.113, 7.781, 21.808], [3.524, 8.484, 11.997], [9.279, 1.092, 19.163], [4.117, 5.059, 21.609], [9.34, 4.252, 19.917], [9.574, 1.359, 15.221], [7.608, 7.78, 21.81], [9.358, 8.894, 22.094], [7.611, 5.061, 21.609], [9.359, -0.241, 23.567], [2.352, 3.843, 19.954], [0.702, 5.13, 19.544], [5.861, 8.897, 22.098], [7.618, 2.531, 21.801], [2.362, 2.2, 23.611], [0.62, -0.056, 19.434], [2.316, 1.232, 19.768], [4.626, 0.259, 16.131], [0.736, 3.966, 17.842], [0.614, 5.062, 21.608], [5.866, 3.647, 22.086], [5.862, -0.238, 23.574], [0.61, 6.304, 23.198], [2.427, 9.172, 19.875], [4.112, 6.305, 23.197], [6.406, 3.822, 14.614], [9.358, 7.449, 23.622], [5.828, 3.916, 19.975], [0.468, 5.564, 16.417], [5.59, 6.361, 19.439], [7.427, 5.052, 19.408], [0.612, 1.058, 23.191], [2.361, 5.005, 23.564], [4.116, 2.529, 21.799], [2.362, -0.241, 23.564], [0.61, -0.19, 21.608], [0.732, 9.039, 18.003], [7.615, 0.025, 19.565], [7.608, 6.305, 23.198], [0.915, 1.242, 17.544], [2.364, 2.526, 18.228], [2.361, 8.892, 22.092], [5.981, 7.985, 18.335], [4.107, 5.05, 19.464], [9.254, 6.715, 16.17], [9.403, 9.094, 19.913], [9.454, 9.459, 16.312], [4.034, 7.147, 14.394], [4.119, -0.19, 21.61], [2.361, 7.448, 23.62], [4.17, 0.173, 19.524], [6.478, 0.902, 16.032], [7.609, -0.189, 21.611], [0.614, 2.53, 21.797], [5.859, 7.452, 23.626], [2.365, 3.644, 22.086], [9.362, 5.007, 23.566], [5.864, 2.205, 23.612], [3.916, 2.151, 15.162], [7.964, -0.188, 15.232], [3.746, 4.052, 17.742], [7.79, 5.18, 15.813], [5.798, 7.68, 11.527], [2.535, 6.375, 19.16], [4.035, 4.543, 15.528], [6.128, 6.239, 15.442], [2.629, 9.545, 16.023], [0.437, 3.136, 13.908], [2.684, 8.665, 14.052], [10.503, 6.468, 18.344], [8.249, 8.952, 13.701], [9.281, 2.488, 17.271], [5.699, 8.883, 15.772], [10.486, 1.902, 11.63], [0.701, -0.053, 15.753], [7.504, 9.321, 17.95], [1.842, 4.181, 12.341], [4.327, 9.345, 17.989]]}, "notes_on_the_results": {"known_limit": "Where our DFT code holds a lanthanide's 4f shell in the core, it uses pslibrary's PAW files with an added f projector. That projector was set by agreement with VASP, so a repeat in VASP isn't wholly independent. "}, "run_times": ["melt and quench of 2 cells with the learned potential PET-MAD, 64 runs (164 atoms): 2,757 to 4,960 s each on 4 vCPUs (AMD EPYC, Intel Xeon).", "r²SCAN relaxation in our DFT code, 127 runs (164 atoms): 118 to 1,465 s each on 16 vCPUs (AMD EPYC, Intel Xeon).", "HSE06 single point in our DFT code, 4 runs (164 atoms): 840 to 1,235 s each on 16 vCPUs (Intel Xeon)."]}